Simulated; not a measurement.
{"formula": "ScNbB3", "space_group": "Cmcm", "property": "electric field gradients and quadrupole couplings", "method": {"name": "r²SCAN", "program": "dft", "known_error": "In our tests on 74 crystals, 83 quadrupole couplings of various elements lay typically 10% from the measured ones, and within 25% four times in five, though small ones can be far off."}, "notes": ["The gradients are for atoms at rest. Vzz is the tensor's principal value of largest size. A coupling is the size of eQVzz/h, for the isotope's tabulated quadrupole moment Q (Stone, IAEA, INDC(NDS)-0833, 2021). A site's number counts its element's sites in the structure's order."], "caution": "Some of these results are doubtful; see the notes after them.", "values": {"sites": {"Sc": {"Vzz_1e21_V_per_m2": 1.18, "asymmetry": 0.19, "isotope": "45Sc", "quadrupole_coupling_size_MHz": 6.3, "highest_NQR_line_MHz": 1.34}, "Nb": {"Vzz_1e21_V_per_m2": 6.15, "asymmetry": 0.38, "isotope": "93Nb", "quadrupole_coupling_size_MHz": 47.6, "highest_NQR_line_MHz": 7.84}, "B1": {"Vzz_1e21_V_per_m2": 0.21, "asymmetry": 0.74, "Vzz_axis": "along c", "isotope": "11B", "quadrupole_coupling_size_MHz": 0.202, "highest_NQR_line_MHz": 0.11}, "B2": {"Vzz_1e21_V_per_m2": 0.34, "asymmetry": 0.71, "Vzz_axis": "along a", "isotope": "11B", "quadrupole_coupling_size_MHz": 0.33, "highest_NQR_line_MHz": 0.178}, "B3": {"Vzz_1e21_V_per_m2": -0.02}}}, "structure": {"cell": {"a": 3.423, "b": 19.66, "c": 3.126}, "sites": [["Sc", "4c", 0, 0.07, 0.25], ["Nb", "4c", 0, 0.7965, 0.25], ["B", "4c", 0, 0.3844, 0.25], ["B", "4c", 0, 0.4773, 0.25], ["B", "4c", 0, 0.6651, 0.25]], "relaxed_in": "r²SCAN", "starting_structure": "a calculated one from the Alexandria database"}, "ground_state": {"method": "r²SCAN", "program": "dft", "energy_above_hull_meV_per_atom": 26, "magnetic_order": "none"}, "notes_on_the_results": {"notes": ["By Löwdin's projections, B1's p orbital along the axis of Vzz holds 0.83 electrons, and the two across it 0.90 each on average; B2's p orbital along the axis of Vzz holds 0.92 electrons, and the two across it 0.87 each on average; B3's p orbital along the axis of Vzz holds 0.84 electrons, and the two across it 0.91 each on average. These counts move charge from anions to cations, so they compare only between sites with like neighbours, and to about 0.03 electron. In our tests an imbalance of under 0.2 electron followed the gradient poorly.", "At Sc and Nb, a coarser mesh of k-points may change the gradient by up to a quarter, or by 0.04 × 10²¹ V/m² where it is small.", "At B3 the asymmetry comes out as 0.59, with Vzz along c, and 11B's coupling and highest NQR line as 0.018 and 0.009 MHz. Only Vzz is given as a value, and it shows only that the gradient is near zero, since in a metal so small a one may be mostly the k-mesh's noise."]}, "run_times": {"this_property": ["r²SCAN single point with electric field gradients, 2 runs (10 atoms): 8 s (1,760 k-points) and 18 s (3,750 k-points) on 16 vCPUs (AMD EPYC).", "r²SCAN single point (10 atoms, 810 k-points): 21 s on 4 vCPUs (AMD EPYC).", "Together these used 8.3 vCPU-minutes."]}}